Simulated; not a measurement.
{"formula": "Lu(OH)Se", "space_group": "P2_1/m", "property": "refractive index and optical absorption", "method": {"name": "r²SCAN by independent particles, moved to HSE06's gap, without excitons, local fields, phonons or spin–orbit coupling", "program": "dft", "known_error": "In our tests on 54 crystals with direct gaps over 1.2 eV, it missed the refractive index measured below the gap by 3% on average, while Abbe numbers were about a quarter too high, and absorption near the edge was often only half the measured."}, "notes": ["r²SCAN puts lutetium's filled 4f level too high, so it may form the valence top here or mix into it, where a real crystal's doesn't.", "The onsets share the error of HSE06's gap. In our tests on 150 semiconductors to which it gave 1 to 4 eV, HSE06 missed the measured gap by 0.3 eV on average, and was up to about 1 eV too narrow in ionic ones.", "The remaining notes are on the crystal's structure and ground state.", "The gap in r²SCAN is typically 20 to 30% too narrow, by our tests."], "structure": {"cell": {"a": 5.596, "b": 3.924, "c": 6.328, "beta": 114.18}, "sites": [["Lu", "2e", 0.1454, 0.25, 0.2781], ["O", "2e", 0.8327, 0.25, 0.9041], ["H", "2e", 0.6544, 0.25, 0.8935], ["Se", "2e", 0.6866, 0.25, 0.3541]], "relaxed_in": "r²SCAN", "starting_structure": "a calculated one, made by putting other elements into a structure from the Materials Project or the Crystallography Open Database and relaxing it with the learned potential PET-OMat"}, "values": {"refractive_index_at_long_wavelengths": 2.27, "electronic_permittivity": 5.14, "refractive_index_at_589_nm": 2.36, "refractive_index_at_589_nm_by_polarisation": {"perpendicular to the ab plane": 2.24, "along b": 2.29, "along a": 2.54}, "birefringence_at_long_wavelengths": 0.248, "birefringence_at_589_nm": 0.302, "abbe_number": 18, "onset_of_direct_absorption_at_1_per_μm_eV": 3.99, "onset_above_band_gap_eV": 0.84, "onset_of_direct_absorption_at_10_per_μm_eV": 4.28, "direct_absorption_at_589_nm_per_μm": 0, "efficiency_of_an_ideal_solar_cell_0.5_μm_thick_by_direct_absorption_percent": 0.0}, "ground_state": {"method": "r²SCAN", "program": "dft", "energy_above_hull_meV_per_atom": 0, "magnetic_order": "none"}, "notes_on_the_results": {"notes": ["Every transition is moved up by 0.53 eV, which makes the least direct gap 3.77 eV, as in HSE06. The band gap in HSE06 is 3.15 eV, and without phonons nothing is absorbed between the two.", "The transition across r²SCAN's least direct gap, at Γ, is forbidden or nearly so: its Kane energy 2|p|²/m is under 0.01 eV. The first transition at that point whose mean Kane energy is 1 eV or more lies 0.39 eV higher.", "Some polarisation reaches 1 per μm at 3.94 eV, and at 4.46 eV all of them do, a spread of 0.52 eV. The first polarisation lies at 5° from a and the last nearly perpendicular to the ab plane, 89° apart.", "Up to 11 eV, the mean ε₂, smoothed by 0.1 eV, has a peak of 8.4 at 5.7 eV.", "Sunlight (AM1.5G) offers 1.2 mA/cm² above the band gap of 3.15 eV, of which a film 500 nm thick on a mirror, with no reflection at its front, absorbs 0.0 by direct transitions. With only the radiative loss of a perfect absorber with that gap, a film's efficiency would be 0.0%. With so indirect a gap a real film also absorbs with a phonon's help, as silicon does, and could be far more efficient."]}, "run_times": {"this_property": ["HSE06 single point with band energies (8 atoms, 72 k-points, bands at 4 k-points): 11 s on 16 vCPUs (AMD EPYC).", "r²SCAN single point with independent-particle optics (8 atoms, 144 k-points, 72-point k-mesh for the optics, 85 bands, k·p interpolation between the k-points): 1.7 min on 4 vCPUs (Intel Xeon).", "r²SCAN single point with independent-particle optics (8 atoms, 144 k-points, 1 k-point for the optics, 24 empty bands): 36 s on 4 vCPUs (Intel Xeon).", "Together these used 12 vCPU-minutes."]}}